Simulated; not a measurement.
{"formula": "Rb2PtCl6", "space_group": "Fm-3m", "property": "point defect", "of": {"defect": "F on Cl's site"}, "method": {"name": "DD-RSH-CAM supercell at one k-point, with the atoms held where r²SCAN+rVV10 left them after a search in PBEsol, and corrected for its size", "program": "VASP 6.6.1, with our DFT code for the band gap and the permittivities, and pydefect 0.10.1 for the correction"}, "notes": ["Charges from +2 to −2 were calculated, in a supercell of 54 atoms whose images lie 12.0 Å apart. There, at one mean-value k-point, away from Γ, VASP relaxed 14 defect structures with PBEsol, and then, with r²SCAN+rVV10, the best at each charge that the defect held. A relaxation stops, often at its first step in the second functional, once it is predicted to gain under 4 meV more in the first or 8 meV in the second, and that gain is counted. One that runs out of steps may have up to 50 meV left. The size correction (after Kumagai and Oba) uses a static permittivity of 5.4.", "An electron that might trap itself beside it wasn't sought. Only the nearest neighbours are listed, so longer bonds may be left out.", "The remaining notes are on the crystal's structure and ground state.", "In our tests on compounds of Rh, Ir, Pd, Pt or Au with oxygen or a halogen, the gap in r²SCAN+rVV10 was typically 30 to 50% narrower than HSE06's, which may itself be too wide.", "With spin–orbit coupling a gap in r²SCAN+rVV10 is usually too narrow, so it needn't be nearer the real one than the gap without."], "caution": "Some of these results are doubtful; see the notes after them.", "values": {"host_band_gap_eV": 4.88, "stable_charges": null, "transition_levels": [{"charges": "+1/0", "above_valence_band_eV": null, "below_conduction_band_eV": null}]}, "structure": {"cell": {"a": 9.824}, "sites": [["Rb", "8c", 0.25, 0.25, 0.25], ["Pt", "4a", 0, 0, 0], ["Cl", "24e", 0.2374, 0, 0]], "relaxed_in": "r²SCAN+rVV10", "starting_structure": "a measured one from the Crystallography Open Database"}, "ground_state": {"method": "r²SCAN+rVV10", "program": "our DFT code", "energy_above_hull_meV_per_atom": 0, "magnetic_order": "none"}, "notes_on_the_results": {"notes": ["VASP then ran DD-RSH-CAM on two of the defect's structures and on the perfect cell, with the atoms held. Those are the states that were stable in r²SCAN or might become so, and the hybrid hasn't tested any other charge. The valence-band top is the perfect cell's highest level, moved by r²SCAN's step from its k-point to the true top, and the gap of 4.9 eV is DD-RSH-CAM's by our DFT code. These values leave out spin–orbit coupling, which narrows the ground state's gap by 0.14 eV. DD-RSH-CAM's share of exact exchange falls from 100% at short range to 31% at long range, which is the inverse of the crystal's electronic permittivity, and is half way between at 0.4 Å. Where a band edge is made of d levels whose shell isn't full, DD-RSH-CAM's gap can be far too wide: by 1 to 3 eV in the monoxides from MnO to NiO (Liu et al., 2020, J. Phys.: Condens. Matter 32, 015502). In our tests it is 0.7 eV too wide in TiO₂, whose shell is empty, and in LiCoO₂, whose cobalt has no moment, it is 6.5 eV where HSE06 gives 4.2.", "The study in r²SCAN has these doubts. A hole traps itself beside it by 0.28 eV, and in the perfect crystal by perhaps 0.18 eV, so the defect hardly binds it, and the energy and levels at a charge of +1 aren't counted. The hybrid ran only on its structures, so a level beside a charge of +1 isn't settled here either.", "As the Fermi level rises through the gap, the defect's charge seems to go from +1 to 0. (+1/0) isn't settled, and came out 0.25 eV above the valence-band top and 4.63 eV below the conduction-band bottom. No negative state was found to be stable in the gap.", "Counting from the valence-band top, the study from r²SCAN+rVV10's energies, in HSE06's gap of 3.2 eV, has (+1/0) at 0.28 eV. That puts (+1/0) 2.87 eV below HSE06's conduction-band bottom. That study's energy at a charge of +1 isn't plain r²SCAN's, whose self-interaction tends to spread a carrier. The trapped hole's energy is taken from its orbital, as calculated in the same structure without that carrier. Not all of that study's levels are settled.", "At a charge of 0, it has 1 Pt at 2.01 Å, where Cl had 1 Pt at 2.33 Å, and lies 0.3 Å off the site. At a charge of +1, with one unpaired electron and 57% of the atoms' spin on one Pt and one Cl, it has 1 Pt at 1.96 Å, where Cl had 1 Pt at 2.33 Å, and lies 0.5 Å off the site.", "At a charge of 0, DD-RSH-CAM leaves a force of 1.2 eV/Å, net of any in the perfect cell, on an atom, so that state might gain up to some tenths of an eV by relaxing."], "on_the_method": {"known_error": "This sort of defect wasn't checked systematically, but donors' levels deeper than 0.1 eV were 0.4 eV from measured ones on average, and anion vacancies' 0.2 eV."}}, "run_times": {"this_property": ["Our DFT code, r²SCAN DFPT permittivity and Born charges with their ground state (9 atoms, 4×4×4 k-mesh, further k-points of its own for the field's response): 17 s on 4 vCPUs (AMD EPYC).", "Our DFT code, RPA@r²SCAN dielectric matrix at one q-point with its ground state (9 atoms, 4 k-points, 989 empty bands, 150 eV screening cutoff): 12 s on 16 vCPUs (Intel Xeon).", "Our DFT code, DD-RSH-CAM single point (9 atoms, 4×4×4 k-mesh): 26 s on 16 vCPUs (AMD EPYC).", "Our DFT code, r²SCAN single point, 2 runs (9 atoms): 5 s (4×4×4 k-mesh) and 9 s (6×6×6 k-mesh) on 4 vCPUs (AMD EPYC).", "Our DFT code, r²SCAN single point with band energies, 2 runs (9 atoms, 4×4×4 k-mesh): 6 s (bands at 3 k-points) and 9 s (bands at 20 k-points) on 4 vCPUs (AMD EPYC).", "Our DFT code, HSE06 single point (9 atoms, 4×4×4 k-mesh): 18 s on 16 vCPUs (AMD EPYC).", "Our DFT code, r²SCAN single point with band energies (9 atoms, 5×5×5 k-mesh, bands at 4 k-points): 9 s on 4 vCPUs (AMD EPYC).", "Our DFT code, r²SCAN DFPT Γ-point phonons, permittivity and Born charges with their ground state (9 atoms, 4×4×4 k-mesh, further k-points of its own for the field's response): 18 s on 16 vCPUs (AMD EPYC).", "pydefect, finite-size charge corrections, 15 runs: 2 to 5 s each on 4 vCPUs, summing to 36 s.", "Its runs, timed or not, include those on the perfect crystal, and the semilocal search for the defect's structures."]}}